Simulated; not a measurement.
{"material": "amorphous Ge₂₀Te₅₈S₂₂", "nominal_atomic_percent": {"Ge": 20.0, "S": 22.0, "Te": 58.0}, "how_its_cells_were_made": "A learned potential (a NEP) cooled 6 melts of about 100 atoms (starting temperature 1200 K) at 0.7 K/ps, under 0.3 GPa, and another, PET-MAD, annealed them. VASP, in r²SCAN+rVV10 without spin, then relaxed each glass's atoms and volume at 0 K. The melts were cooled under a load, which was chosen to bring six trial glasses near their measured densities. So fast a quench leaves more disorder than a real glass has, and the composition may really crystallise or unmix.", "cell": "Number 5 of 6. One cell's values scatter about the glass's.", "atoms_in_the_cell": {"Ge": 20, "S": 22, "Te": 58}, "structure": {"method": "A learned potential's quench, last relaxed in r²SCAN+rVV10 by our DFT code.", "cubic_cell_side_angstrom": 14.96, "positions_angstrom": {"Ge": [[0.35, 5.37, 2.59], [14.18, 0.46, 6.24], [12.59, 1.44, 12.0], [8.64, 13.12, 3.74], [13.15, 1.82, 9.1], [5.13, 3.29, 0.06], [6.49, 0.43, 5.06], [0.94, 13.77, 3.73], [1.91, 8.58, 7.74], [2.25, 5.53, 9.54], [12.52, 5.56, 1.59], [8.25, 6.11, 6.32], [13.06, 10.05, 7.58], [1.15, 2.92, 7.66], [5.94, 5.82, 9.19], [4.56, 14.78, 14.51], [2.34, 8.52, 1.54], [7.08, 0.63, 1.68], [1.11, 2.36, 4.21], [4.34, 6.37, 14.65]], "S": [[3.64, 1.67, 0.47], [4.41, 4.55, 13.29], [1.89, 3.8, 5.73], [9.11, 14.87, 2.34], [13.34, 5.17, 3.65], [14.37, 13.41, 5.38], [1.31, 3.36, 2.26], [2.38, 0.52, 4.19], [6.03, 13.79, 0.94], [2.26, 7.24, 14.65], [12.33, 0.56, 7.46], [2.81, 3.41, 9.1], [13.92, 2.02, 4.69], [5.99, 1.74, 3.3], [11.42, 2.44, 10.35], [14.14, 3.7, 8.38], [6.52, 13.26, 4.38], [1.21, 6.44, 7.78], [4.05, 6.73, 10.09], [14.51, 5.85, 0.56], [14.15, 0.54, 10.64], [1.01, 0.7, 7.6]], "Te": [[5.75, 8.03, 13.15], [6.42, 0.05, 8.8], [14.42, 9.69, 13.61], [5.24, 14.96, 12.0], [6.6, 11.54, 8.17], [4.57, 0.48, 6.82], [4.19, 8.75, 6.43], [9.85, 3.3, 3.57], [7.96, 8.57, 14.65], [10.92, 0.02, 13.39], [1.94, 9.62, 10.14], [11.94, 7.75, 8.13], [8.15, 12.24, 12.81], [9.03, 5.96, 14.77], [9.76, 5.02, 8.06], [9.96, 13.51, 5.98], [13.75, 2.86, 13.82], [4.26, 10.74, 14.1], [8.64, 5.81, 3.72], [14.89, 14.67, 1.47], [12.53, 8.32, 10.87], [9.95, 11.33, 9.24], [2.67, 13.01, 0.01], [4.27, 11.47, 6.47], [11.79, 11.85, 1.03], [8.96, 10.8, 2.58], [13.11, 11.88, 9.44], [2.58, 0.27, 11.47], [9.82, 10.18, 11.65], [8.23, 8.8, 6.66], [12.37, 5.81, 11.99], [1.02, 12.04, 9.23], [1.69, 12.72, 12.18], [11.71, 10.98, 5.49], [11.11, 8.34, 4.93], [5.89, 9.73, 10.08], [7.49, 2.24, 14.64], [4.7, 9.63, 1.63], [10.99, 3.54, 1.01], [12.83, 11.94, 13.41], [12.24, 14.48, 1.86], [7.11, 9.45, 4.19], [0.29, 9.84, 6.18], [5.15, 5.2, 1.84], [0.8, 5.96, 11.66], [1.28, 3.54, 12.91], [7.88, 2.5, 8.74], [5.77, 5.28, 6.64], [13.23, 8.8, 3.03], [2.45, 11.74, 3.53], [11.42, 7.9, 1.13], [8.83, 1.18, 5.98], [9.66, 5.26, 12.17], [1.99, 7.07, 3.68], [9.08, 14.32, 11.38], [0.54, 10.43, 1.25], [7.76, 7.71, 9.73], [6.44, 3.8, 10.74]]}}, "density": {"method": "The volume that VASP's r²SCAN+rVV10 gave after the learned potential's quench.", "known_error": "It was about 4% under the measured density in 32 chalcogenide glasses and films.", "g_per_cm3": 4.74}, "thermal_conductivity": {"method": "Calculated by the harmonic theory of Allen and Feldman, in r²SCAN+rVV10 without spin, by our plane-wave PAW DFT code. That relaxed the cell's atoms again at its volume, to 0.003 eV/Å, and found its force constants by perturbation theory, at 300 eV and Γ. They were interpolated to 4×4×4 wavevectors. The long-ranged forces of the Born charges are left out in this cell, where the filled and empty levels at that k-point, which may be a defect's, lie within 0.5 eV, and the levels there are smeared by 0.05 eV. A mode's diffusivity sums its couplings to the others by the heat flux, and we gave that sum's delta function a Gaussian's standard deviation of 0.36 meV, which is four spacings of the lower half of the modes. The modes have Bose–Einstein statistics, and the structure is frozen at every temperature. Anharmonicity, the long free paths of sound waves, any electrons' heat and a film's interfaces are left out.", "known_error": "It usually reads low, and it failed its check on changes. For about 35 chalcogenide glasses and films at room temperature, it gave a median of about 0.75 of the measured value, and 0.6 to 1.15 for eight in ten. Most bulk selenides read about 0.7, as did Ge₂Sb₂Te₅, the best-measured film, while one laboratory's films and two Te-rich glasses mostly read high. It followed the changes among bulk Ge–Ga–Se glasses, but among like tellurides it did worse than assuming none. Other temperatures are unchecked, and many such glasses soften or crystallise below 600 K.", "at_300_k_w_per_m_k": 0.117, "along_x_y_and_z_at_300_k_w_per_m_k": [0.113, 0.122, 0.115], "by_temperature_w_per_m_k": {"100 K": 0.11, "150 K": 0.114, "200 K": 0.115, "250 K": 0.116, "300 K": 0.117, "400 K": 0.117, "500 K": 0.117, "600 K": 0.117}}, "run_times": ["r²SCAN+rVV10 relaxation, perturbation theory and Allen–Feldman sums in our DFT code (100 atoms): 885 s on 16 vCPUs (AMD EPYC)."]}